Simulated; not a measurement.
{"formula": "GeSi3", "space_group": "P-4m2", "property": "a dopant's or impurity's charge states, levels and formation energy", "of": {"defect": "interstitial Na"}, "series": ["Guests between the atoms in GeSi3 (P-4m2)", "Na between the atoms in different crystals"], "results": {"r²SCAN": {"method": {"name": "r²SCAN supercell at one k-point, searched from several starting structures in PBEsol, corrected for its size, and set against HSE06's band edges, with the energies of the states that are stable or nearly so from a larger supercell of 96 atoms at four k-points", "program": "VASP 6.6.1 for the supercells and the alignment of the band edges, and our DFT code for the host's permittivities, gap in HSE06 and competing phases, with our own scripts for the search, the relaxations and the size correction", "known_error": "As it's run here, against 10 measured levels of interstitials (all in Si or Ge), this method was 0.08 eV off on average, or 7% of the gap (18% at worst), where guessing mid-gap is 27% off. Any that it didn't find in the gap (2) count as at its edge. That passed our mark. For impurities of all sorts it missed our pass mark in Ge, since it lacked over a fifth of the levels and it often mistook the change from one guest to another: 29 levels were 24% of the gap off on average, and mostly too high. The tests of the method as it's run here weren't blind: the calculation, and our rules for which values count, were refined after results on those cases had been seen, though nothing was fitted to them. Formation energies were checked only for 8 interstitial 3d metals in Si, and were 0.43 eV (16%) from measured ones on average, and mostly too low.", "formation_energies": "They are VASP's, all raised by 0.04 eV, which is our DFT code's difference from it on single points at a charge of +1, each with its own elements. That is because VASP's PAW files here are lighter."}, "values": {"host_band_gap_in_HSE06_eV": 0.92, "stable_charges": [1, 0], "transition_levels": [{"charges": "+1/0", "rests_on": "a hydrogen-like model with r²SCAN's band mass", "above_valence_band_eV": 0.9, "below_conduction_band_eV": 0.03, "kind": "shallow donor"}], "formation_energy_with_fermi_level_at_valence_band_top_eV": {"+1": 1.26, "0": 2.15}, "formation_energy_with_fermi_level_in_mid_gap_eV": 1.72, "growth_for_these_energies": {"favours_the_defect": "most", "chemical_potentials_from_elements_at_0_K_eV": {"Na": -0.42}, "in_equilibrium_with": ["the phases into which the crystal would decompose, in its place", "elemental Ge", "solid NaGe from the Materials Project"]}}, "bader_charges": {"method": "Bader's partition of r²SCAN's density in our DFT code, on VASP's structures and spins, in units of e. They are usually much smaller than formal charges.", "doubt": "For this defect, or for many in silicon, our DFT code warned of the partition, or left some electrons in basins without a nucleus. So all these charges may be far off.", "by_the_cell's_charge": {"+1": {"guest": 0.78, "nearest_neighbours": [{"element": "Ge", "count": 4, "mean_charge": -0.4, "in_the_perfect_crystal": -0.37}, {"element": "Si", "count": 6, "mean_charge": -0.13, "in_the_perfect_crystal": 0.12}]}}}, "second_code": {"method": "Our DFT code repeated the stable states in r²SCAN as single points on VASP's structures and spins, with its own PAW files and its own energies of the elements. It then searched each for a lower electronic state, with the spin free and the atoms held. The structures, the band edges, any change in a larger supercell and any hydrogen-like estimate are taken from the first calculation, so those aren't checked.", "formation_energy_from_the_elements_in_mid_gap": {"VASP_eV": 1.26, "dft_eV": 1.3, "difference_as_percent": 3.2}, "search_by_charge": {"+1": "It found no state more than 0.05 eV lower."}}}, "HSE06": {"method": {"name": "HSE06 supercell at one k-point, with the atoms relaxed from where r²SCAN left them after a search in PBEsol, and corrected for its size, with r²SCAN's changes of energy in a larger supercell of 96 atoms at four k-points", "program": "Our DFT code, after the semilocal runs in VASP 6.6.1, with our own scripts for the search, the relaxations and the size correction", "known_error": "As it's run here, against 9 measured levels of interstitials (all in Si or Ge), this method was 0.13 eV off on average, or 12% of the gap (28% at worst), where guessing mid-gap is 26% off. Any that it didn't find in the gap (2) count as at its edge. That missed our pass mark, since it lacked over a fifth of the levels. It gave no value for 1 more. For impurities of all sorts it missed our pass mark in Ge, since it lacked over a fifth of the levels and it often mistook the change from one guest to another: 30 levels were 24% of the gap off on average, and mostly too high. The tests of the method as it's run here weren't blind: the calculation, and our rules for which values count, were refined after results on those cases had been seen, though nothing was fitted to them."}, "values": {"host_band_gap_eV": 0.91, "stable_charges": [1, 0], "transition_levels": [{"charges": "+1/0", "rests_on": "a hydrogen-like model with r²SCAN's band mass", "above_valence_band_eV": 0.88, "below_conduction_band_eV": 0.03, "kind": "shallow donor"}]}}, "DD-RSH-CAM": {"method": {"name": "DD-RSH-CAM supercell at one k-point, with the atoms relaxed from where r²SCAN left them after a search in PBEsol, and corrected for its size, with r²SCAN's changes of energy in a larger supercell of 96 atoms at four k-points", "program": "Our DFT code, after the semilocal runs in VASP 6.6.1, with our own scripts for the search, the relaxations and the size correction", "known_error": "As it's run here, against 9 measured levels of interstitials (all in Si or Ge), this method was 0.23 eV off on average, or 20% of the gap (54% at worst), and mostly too high, where guessing mid-gap is 26% off. Any that it didn't find in the gap (2) count as at its edge. That missed our pass mark, since it lacked over a fifth of the levels. It gave no value for 1 more. For impurities of all sorts it missed our pass mark in Ge, since it lacked over a fifth of the levels and it often mistook the change from one guest to another: 30 levels were 23% of the gap off on average, and mostly too high. The tests of the method as it's run here weren't blind: the calculation, and our rules for which values count, were refined after results on those cases had been seen, though nothing was fitted to them."}, "values": {"host_band_gap_eV": 0.86, "stable_charges": [1, 0], "transition_levels": [{"charges": "+1/0", "rests_on": "a hydrogen-like model with r²SCAN's band mass", "above_valence_band_eV": 0.83, "below_conduction_band_eV": 0.03, "kind": "shallow donor"}]}}}, "agreement": "The functionals r²SCAN, HSE06 and DD-RSH-CAM agree that this defect can turn positive (a donor level), and that it is stable at a charge of +1 and 0. A level counts here however deep it is, and needn't dope the crystal. The one level that can be compared is (+1/0): r²SCAN, HSE06 and DD-RSH-CAM make it shallow by the same hydrogen-like model, and differ by 1% of the gap. These results aren't independent: the hybrids start from r²SCAN's structures and spins, or from each other's, and try no other charge, and r²SCAN takes HSE06's band edges.", "formation_energy_from_the_elements_in_mid_gap": {"about": "The guest comes from its element at 0 K, and any atom that it replaces returns to its own, so no compound limits their chemical potentials. The Fermi level is in the middle of HSE06's gap, and each method has its own lowest charge there. The elements have r²SCAN's structures and magnetic orders in each method, but for weak moments and moves worth under 0.05 eV, and any change that r²SCAN found in a larger supercell is added in each. Unless it's noted otherwise, the r²SCAN and rev-vdW-DF2 values are VASP's, shifted by our DFT code's difference from it on single points in r²SCAN. The HSE06 value comes from the same code and supercells as its levels, with no dispersion forces. The rev-vdW-DF2 value comes from single points in VASP on r²SCAN's structures and spins, at each charge within 0.5 eV of the lowest in r²SCAN. HSE06's and rev-vdW-DF2's formation energies haven't been checked against measurements.", "r²SCAN": {"program": "VASP, shifted towards our DFT code", "charge": 1, "energy_eV": 1.3}, "HSE06": {"program": "our DFT code", "charge": 1, "energy_eV": 1.43, "by_charge_with_fermi_level_at_valence_band_top_eV": {"+1": 0.98}}, "rev-vdW-DF2": {"program": "VASP, shifted towards our DFT code", "charge": 1, "energy_eV": 1.43}, "agreement": {"on_the_sign": "they agree", "spread_eV": 0.13, "spread_as_percent_of_the_mean_size": 9}}, "explaining_quantities": {"about": "These are for the first supercell, and the charges that came out stable, except those whose energy is only an estimate. Each functional relaxes from the last one's structure, and stops once it's predicted to gain under 8 meV more (16 in r²SCAN, after its first step), so distances may be a few hundredths of an Å off its own minimum, or still the last one's. One k-point can split bonds that should be equal, by as much as 6% for a soft centre in a narrow gap, and so a splitting of that size doesn't show a real distortion. A guest's move off its site may be false too. Orbitals are Kohn–Sham ones at the supercell's one k-point, which misses the band edges, and count from that functional's own valence-band top with no correction for the cell's charge, so they aren't transition levels. The nearest atoms needn't all be bonded.", "host_band_edges_on_r²SCAN's_structure_with_the_mean_potentials_aligned": {"r²SCAN": {"valence_band_top_eV": 0.0, "conduction_band_bottom_eV": 0.57}, "HSE06": {"valence_band_top_eV": -0.23, "conduction_band_bottom_eV": 0.69}}, "host_static_permittivity_in_r²SCAN_principal_values": [12.4, 12.4, 12.4], "r²SCAN": {"moments_and_shares": "within VASP's atomic spheres", "by_charge": {"+1": {"no_atom_moved_in_this_functional": true, "nearest_atoms_Å": {"Si": [2.54, 2.54, 2.54, 2.54, 2.8, 2.8], "Ge": [2.78, 2.79, 2.79, 2.79]}, "largest_move_of_a_host_atom_Å": 0.15, "the_cell's_moment_μB": 0, "highest_filled_orbital": {"eV": -0.29, "percent_on_the_guest": 0}, "lowest_empty_orbital": {"eV": 1.04, "percent_on_the_guest": 0}}}}, "HSE06": {"moments_and_shares": "Hirshfeld's and Voronoi's, in our DFT code", "by_charge": {"+1": {"nearest_atoms_Å": {"Si": [2.52, 2.52, 2.53, 2.53, 2.8, 2.81], "Ge": [2.79, 2.79, 2.8, 2.8]}, "largest_move_of_a_host_atom_Å": 0.13, "the_cell's_moment_μB": 0, "highest_filled_orbital": {"eV": -0.33, "percent_on_the_guest": 0}, "lowest_empty_orbital": {"eV": 1.43, "percent_on_the_guest": 1}}}}, "DD-RSH-CAM": {"moments_and_shares": "Hirshfeld's and Voronoi's, in our DFT code", "by_charge": {"+1": {"nearest_atoms_Å": {"Si": [2.53, 2.53, 2.53, 2.53, 2.8, 2.8], "Ge": [2.79, 2.79, 2.8, 2.8]}, "largest_move_of_a_host_atom_Å": 0.14, "the_cell's_moment_μB": 0, "highest_filled_orbital": {"eV": -0.31, "percent_on_the_guest": 0}, "lowest_empty_orbital": {"eV": 1.34, "percent_on_the_guest": 1}}}}}, "structure": {"host": {"relaxed_in": "r²SCAN", "relaxed_by": "our DFT code", "cell": {"a": 3.886, "c": 5.493}, "sites": [["Ge", "1a", 0, 0, 0], ["Si", "1c", 0.5, 0.5, 0.5], ["Si", "2g", 0, 0.5, 0.2549]], "starting_structure": "an ordered model of a disordered alloy, made by putting other elements into a structure from the Materials Project or the Crystallography Open Database and relaxing it with the learned potential PET-OMat"}, "defect_in_r²SCAN": {"supercell_vectors_Å": [[-3.886, -7.771, -5.493], [3.886, -7.771, 5.493], [-7.771, 3.886, 5.493]], "the_16_nearest_atoms_from_the_guest_by_charge_Å": {"+1": [["Si", 0.0, 2.05, -1.49], ["Si", 0.0, -2.05, -1.49], ["Si", -2.06, 0.0, 1.49], ["Si", 2.06, 0.01, 1.5], ["Ge", 1.97, -1.96, 0.01], ["Ge", 1.98, 1.97, -0.01], ["Ge", -1.98, 1.97, 0.01], ["Ge", -1.98, -1.98, 0.01], ["Si", 0.0, 0.0, -2.8], ["Si", 0.0, 0.0, 2.8], ["Si", -1.96, -0.01, -4.1], ["Si", 1.95, 0.0, -4.1], ["Si", 0.01, 1.96, 4.1], ["Si", 0.01, -1.95, 4.1], ["Si", 1.92, 3.89, 1.39], ["Si", 1.94, -3.89, 1.4]]}}}, "notes": {"on all the methods": ["Charges from +1 to −1 were calculated, in a supercell of 48 atoms whose images lie 10.3 Å apart. There, at one mean-value k-point, away from Γ, VASP relaxed 23 defect structures with PBEsol, and then, with r²SCAN, the best at each charge that the defect held. A relaxation stops, often at its first step in the second functional, once it is predicted to gain under 4 meV more in the first or 8 meV in the second (16 after its first step), and that gain is counted. One that runs out of steps may have up to 50 meV left. The size correction (after Kumagai and Oba) uses a static permittivity of 12.4. Of the structures in PBEsol, 12 began from random places, at a charge of +1. Where PBEsol left other forms near the best there, the lowest few were relaxed in r²SCAN too. That stage found no clearly lower state that is counted.", "Only its likeliest places and some random ones were calculated, so a lower one may have been missed.", "A guest that takes a host atom's site, and leaves that atom between the others, can count as this defect too, but the search often misses such forms. The values aren't compared with those of the two as separate defects, which may cost less.", "Only the nearest neighbours are listed, so longer bonds may be left out.", "Every value leaves out spin–orbit coupling, which in r²SCAN narrows the host's gap by 0.04 eV (7%).", "The host was relaxed with its symmetry kept. On a coarser k-mesh that both codes took, VASP's gap with the supercell's PAW files differs from our DFT code's in HSE06 by +0.010 eV (+1.1%), and in DD-RSH-CAM by +0.031 eV (+3.5%).", "DD-RSH-CAM's share of exact exchange comes from the electronic permittivity in r²SCAN, and wasn't made self-consistent. Fitted to the screening in the random-phase approximation on r²SCAN's bands, its inverse range is 1.23 Å⁻¹.", "The search can still miss a lower structure. In 91 settled defects of a random sample, twelve further random starting structures at each charge that they held lowered the least energy at some Fermi level by over 0.1 eV in 11, in r²SCAN's first supercell. The median of those falls was 0.4 eV (17% of the gap), and the largest 1.9 eV. Counting unstable charges too, 27 of 424 states fell by over 0.1 eV. This record's values include no such further random structures.", "To scale any error here, 0.1 eV is 11% of this crystal's gap in HSE06. The tests and other runs of ours that the methods' notes cite mostly used earlier builds of the programs."], "on r²SCAN": ["Aligned by the mean electrostatic potential, HSE06's valence-band top lies 0.23 eV below r²SCAN's, and its conduction-band bottom 0.12 eV above r²SCAN's, whose gap is 0.57 eV with the supercell's settings. Unless it is said below, a deep level stays put while those edges move, so its depth changes by that edge's shift.", "With r²SCAN, VASP also relaxed the states that are stable or nearly so in a larger supercell, of 96 atoms whose images lie 13.5 Å apart, and corrected them likewise. That changed their energies by −0.02 eV at +1. In that cell they and the perfect crystal were last relaxed with four k-points in place of one, which by itself changed their energies by up to 0.01 eV. The results include those changes, while the structures are the first cell's. Any other charge takes the change of the nearest one that was repeated. Counting from the valence-band top, the first cell alone gave (+1/0) shallow, about 0.029 eV from the conduction-band bottom by a hydrogen-like model.", "The level (+1/0) is shallow: no deeper state of its electron was found by a search that began in PBEsol, and a hydrogen-like model with a calculated band mass of 0.33 free-electron masses binds it by roughly 0.029 eV.", "At a charge of +1, it has 6 Si at 2.54 to 2.80 Å and 4 Ge at 2.79 Å.", "These energies put the crystal 8 meV per atom above its competing phases of other formulas, which is within the functional's error, so it is taken as level with them, which narrows the chemical potentials' range or fixes them. From its element at 0 K, whatever else that would form, it costs 0.42 eV less.", "The chemical potentials rest on energies at 0 K in r²SCAN, by our DFT code, of the elements, the host and any competing phases, each relaxed within its symmetry and searched for lower magnetic states in small cells. Those phases were picked from lists of known and predicted crystals by earlier calculations and learned potentials' estimates, so one may have been missed. Unmeasured cells that seem to be only the host with a little of the guest weren't counted."], "on HSE06": ["Our DFT code then relaxed the perfect cell and two of the defect's structures in HSE06, on the same lattice. The perfect cell's atoms hardly moved. The valence-band top and the gap of 0.91 eV are HSE06's by our DFT code for the crystal's own cell, whose atoms were relaxed likewise, but on a k-mesh and with its symmetry kept. That narrowed the gap by 0.01 eV.", "At each structure's end our DFT code searched for a lower electronic state, with the net spin free. The atoms were held in that search, so it can miss a state that is lower only once they have moved. For the states that count it found none more than 0.03 eV lower.", "With r²SCAN, VASP also relaxed the states that are stable or nearly so in a larger supercell, of 96 atoms whose images lie 13.5 Å apart, and corrected them likewise. That changed their energies by −0.02 eV at +1. In that cell they and the perfect crystal were last relaxed with four k-points in place of one, which by itself changed their energies by up to 0.01 eV. HSE06 wasn't run in that cell, and its energies at those charges are given the same changes. Any other charge takes the change of the nearest one that was repeated.", "As the Fermi level rises through the gap, the defect's charge goes from +1 to 0. (+1/0) is shallow: no deeper state of its electron was found, and a hydrogen-like model with a calculated band mass of 0.33 free-electron masses binds it by roughly 0.029 eV. No negative state was found to be stable in the gap.", "Counting from the valence-band top, the study from r²SCAN's energies, in HSE06's gap of 0.92 eV on r²SCAN's structure, has (+1/0) shallow, about 0.029 eV from the conduction-band bottom by a hydrogen-like model.", "At a charge of +1, it has 6 Si at 2.52 to 2.81 Å and 4 Ge at 2.80 Å.", "In HSE06 some of the charge is in a band at a charge of 0, so that state is left out.", "The defect's own relaxation in HSE06 gained 0.00 eV at +1.", "These further numbers aren't settled. A state at a charge of 0 isn't counted, since some of the charge is in a band. If it is counted, then by HSE06's own states, at +1 and 0, (+1/0) lies 0.25 eV inside the conduction band. The energy of so spread an electron depends on the cell. At its one k-point, the perfect crystal's lowest empty level lies 0.60 eV above the conduction-band bottom, and the electron gains up to 0.13 eV by exchange with itself.", "A shallow level's depth isn't the hybrid's own, since the model takes the mass and permittivity that the study in r²SCAN used."], "on DD-RSH-CAM": ["Our DFT code then relaxed the perfect cell and two of the defect's structures in DD-RSH-CAM, on the same lattice. The perfect cell's atoms hardly moved. The valence-band top and the gap of 0.86 eV are DD-RSH-CAM's by our DFT code for the crystal's own cell, whose atoms were relaxed likewise, but on a k-mesh and with its symmetry kept. That narrowed the gap by 0.03 eV. DD-RSH-CAM's share of exact exchange falls from 100% at short range to 8% at long range, which is the inverse of the crystal's electronic permittivity, and is half way between at 0.4 Å.", "At each structure's end our DFT code searched for a lower electronic state, with the net spin free. The atoms were held in that search, so it can miss a state that is lower only once they have moved. For the states that count it found none more than 0.03 eV lower.", "With r²SCAN, VASP also relaxed the states that are stable or nearly so in a larger supercell, of 96 atoms whose images lie 13.5 Å apart, and corrected them likewise. That changed their energies by −0.02 eV at +1. In that cell they and the perfect crystal were last relaxed with four k-points in place of one, which by itself changed their energies by up to 0.01 eV. DD-RSH-CAM wasn't run in that cell, and its energies at those charges are given the same changes. Any other charge takes the change of the nearest one that was repeated.", "As the Fermi level rises through the gap, the defect's charge goes from +1 to 0. (+1/0) is shallow: no deeper state of its electron was found, and a hydrogen-like model with a calculated band mass of 0.33 free-electron masses binds it by roughly 0.029 eV. No negative state was found to be stable in the gap.", "Counting from the valence-band top, the study from r²SCAN's energies, in HSE06's gap of 0.9 eV, has (+1/0) shallow, about 0.029 eV from the conduction-band bottom by a hydrogen-like model.", "At a charge of +1, it has 6 Si at 2.53 to 2.80 Å and 4 Ge at 2.80 Å.", "In DD-RSH-CAM some of the charge is in a band at a charge of 0, so that state is left out.", "The defect's own relaxation in DD-RSH-CAM gained 0.00 eV at +1.", "These further numbers aren't settled. A state at a charge of 0 isn't counted, since some of the charge is in a band. If it is counted, then by DD-RSH-CAM's own states, at +1 and 0, (+1/0) lies 0.19 eV inside the conduction band. The energy of so spread an electron depends on the cell. At its one k-point, the perfect crystal's lowest empty level lies 0.57 eV above the conduction-band bottom, and the electron gains up to 0.16 eV by exchange with itself.", "A shallow level's depth isn't the hybrid's own, since the model takes the mass and permittivity that the study in r²SCAN used."]}, "run_times": ["HSE06 single point, with a search for lower states, in our DFT code (48 atoms): 77 s on 8 vCPUs (AMD EPYC).", "HSE06 relaxation, with a search for lower states, in our DFT code, 3 runs (48 to 49 atoms): 35 to 173 s each on 8 vCPUs (AMD EPYC, Intel Xeon).", "HSE06 band edges of the host in our DFT code (4 atoms): 4 s on 16 vCPUs (AMD EPYC).", "HSE06 relaxation of the host's own cell in our DFT code (4 atoms): 11 s on 8 vCPUs (Intel Xeon).", "HSE06 band edges of the host in our DFT code (4 atoms): 14 s on 8 vCPUs (Intel Xeon).", "DD-RSH-CAM single point, with a search for lower states, in our DFT code (48 atoms): 107 s on 8 vCPUs (Intel Xeon).", "DD-RSH-CAM relaxation, with a search for lower states, in our DFT code, 3 runs (48 to 49 atoms): 55 to 200 s each on 8 vCPUs (AMD EPYC, Intel Xeon).", "DD-RSH-CAM band edges of the host in our DFT code (4 atoms): 4 s on 16 vCPUs (AMD EPYC).", "DD-RSH-CAM relaxation of the host's own cell in our DFT code (4 atoms): 11 s on 8 vCPUs (AMD EPYC).", "DD-RSH-CAM band edges of the host in our DFT code (4 atoms): 12 s on 8 vCPUs (Intel Xeon).", "HSE06 single point of a reference in our DFT code (1 atoms): 14 s on 8 vCPUs (AMD EPYC).", "r²SCAN single point, with a search for lower states, in our DFT code, 2 runs (48 to 49 atoms): 28 to 75 s each on 8 vCPUs (Intel Xeon).", "r²SCAN single point of a reference in our DFT code (1 atoms): 6 s on 8 vCPUs (AMD EPYC)."]}